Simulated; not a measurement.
{"material": "amorphous SiO₂/largely crystalline HfO₂ with an oxide layer of 75% Ag and 25% Mo", "family": "dipole layers between amorphous silica and largely crystalline hafnia", "design": {"dopant": "Mo", "codopant": "Ag", "share": 75}, "added_cations_1e14_per_cm2": {"Ag": 5.44, "Mo": 1.81}, "method": "Learned potentials made this structure. NEP89 quenched the two films, and PET-MAD relaxed them, and then, with every mass set to 25 u, melted the middle of the stack at 5000 K, held it at 3200 K for 4.5 ps, cooled it to 1400 K in 9 ps and then to 100 K, and relaxed it. r²SCAN at 500 eV (PAW, Γ point, dipole correction) then relaxed it for up to 12 steps, towards 0.12 eV/Å. Atoms tagged 0 stayed where the potentials put them, and those tagged 2 moved as one body. The undoped stacks' and crystalline oxides' values were calculated beforehand in the DFT code, with the same PAW files. A threshold shift is the vacuum step of a blank, which is the same stack with a layer of HfO₂, less this stack's.", "check_against_measurements": "This method missed its check: for six elements, differences between mean shifts were 0.32 V off, where 0.25 was allowed and predicting no change gives 0.44. That supports a large change's direction, and not its size. The other quantities are unchecked. No measured shift was compared for Ag. No measured shift was compared for Mo.", "limits": "There is no silicon channel, gate metal or fixed charge, and the layer was put at the interface by hand. The potentials have no explicit long-range electrostatics. PET-MAD's energies favour large dipoles more than r²SCAN's do, so it probably exaggerates differences between layers. The slab's free faces can set its gap. The melt's height is fixed by an assumed volume for each oxide, which the added thickness mostly repeats.", "note": "This is one small glass. Its step scatters from glass to glass by 0.6 to 1.2 V, depending on the layer, so only the mean of many is a prediction. A state's shares are as the DFT code divides it among the atoms, and another division would give other shares.", "zero_of_the_shifts": "The blank only adds HfO₂ to HfO₂, which should shift nothing, yet its vacuum step lies 0.26 ± 0.05 V from that of the stack with no layer, for an unknown cause. So the zero of these shifts is unsure by about that much, and those from the blank were mostly more negative than the measured ones.", "threshold_shift_of_all_cells_V": {"mean": -0.892, "standard_error": 0.084, "cells": 124, "mean_from_the_stack_with_no_layer": -0.617}, "r2SCAN": {"vacuum_step_hafnia_less_silica_eV": -0.072, "slab_gap_eV": 1.078, "highest_filled_state_shares": {"O": 0.48, "Si": 0.03, "Hf": 0.0, "Ag": 0.49, "Mo": 0.0}, "lowest_empty_state_shares": {"O": 0.36, "Si": 0.01, "Hf": 0.03, "Ag": 0.02, "Mo": 0.58}, "threshold_shift_V": -0.382, "largest_force_left_eV_per_angstrom": 0.061, "dopants": {"Ag": {"effective_coordination_number": 2.99, "oxygen_bond_angstrom": 2.293, "share_of_its_oxygens_on_Si": 0.67, "share_of_its_oxygens_on_Hf": 0.33}, "Mo": {"effective_coordination_number": 4.37, "oxygen_bond_angstrom": 1.803, "share_of_its_oxygens_on_Si": 0.11, "share_of_its_oxygens_on_Hf": 0.89}}, "Si_O_Si_bridges": 45, "oxygens_on_one_Si": 6, "O_O_bonds": 0}, "structure_from_the_learned_potentials": {"cell_angstrom": [10.5, 10.5, 29.0], "elements": "O O Si Si Si O O O Si O O Si O O Si O Si O Si Si O O O O O Si O Si O O O O Si O Si Si O O Si O O O O Si O O O O O O Si O O Si O O O O O O Si O Si O Si Si O O O Si Si O O O O O O O Hf O O Hf O Hf O Hf Hf O Hf O Hf Hf O O Hf O O O Hf O O O O O O Hf O O Hf O O Hf O O Hf O Hf O Hf O Hf Hf Hf O Hf O Hf O O O Hf O O O O O O O O O Hf O O Hf O Ag O O Ag O O O Mo Mo Ag Ag Ag O O O Ag", "tags": "11100011100110011011101000011110000000100010011110101111001111101011100022111121112122111221121122212221122111211111211112212211121212112211111211111111111111111", "positions_angstrom": [[4.1, 9.038, 10.029], [9.518, 0.813, 10.482], [0.963, 6.508, 10.866], [5.177, 0.056, 6.765], [10.236, 8.836, 7.151], [8.065, 0.122, 8.464], [2.307, 2.265, 14.842], [1.673, 10.348, 10.377], [6.655, 2.239, 14.23], [1.141, 4.42, 7.545], [4.697, 5.555, 5.584], [0.547, 3.681, 10.968], [6.202, 0.802, 14.786], [2.021, 5.082, 5.18], [1.091, 3.98, 5.978], [1.844, 7.776, 11.404], [4.618, 9.138, 11.586], [6.965, 6.523, 6.728], [9.1, 10.069, 9.61], [4.869, 4.819, 9.404], [1.194, 6.451, 9.266], [5.476, 10.496, 8.328], [8.142, 6.77, 9.138], [4.266, 1.364, 6.366], [8.49, 2.088, 6.735], [3.159, 6.142, 5.71], [2.283, 10.496, 5.394], [4.807, 0.018, 9.755], [1.38, 5.055, 11.481], [1.542, 2.5, 10.343], [5.228, 6.236, 10.138], [9.384, 10.019, 6.355], [2.674, 8.983, 5.908], [4.204, 9.258, 6.486], [2.622, 1.268, 6.378], [8.585, 3.684, 6.392], [8.774, 4.814, 7.572], [2.877, 6.382, 7.297], [2.184, 1.202, 9.604], [6.706, 0.15, 6.159], [2.934, 7.616, 5.026], [1.292, 8.655, 6.74], [10.327, 3.125, 12.383], [8.154, 0.487, 6.886], [1.854, 2.555, 5.8], [8.388, 8.952, 10.571], [3.258, 4.692, 9.22], [1.94, 2.896, 18.073], [5.599, 3.685, 10.378], [9.471, 7.399, 6.958], [6.184, 3.816, 11.901], [7.084, 4.106, 5.801], [7.385, 6.82, 11.635], [8.972, 3.656, 13.111], [5.648, 10.38, 11.199], [5.107, 7.806, 12.304], [10.009, 3.853, 5.545], [5.543, 4.683, 7.948], [3.323, 9.707, 12.404], [9.924, 6.912, 11.224], [8.497, 7.341, 10.592], [5.53, 5.182, 12.508], [1.82, 9.387, 11.681], [2.164, 1.002, 7.938], [5.807, 6.515, 11.632], [2.068, 5.464, 8.361], [9.971, 4.186, 9.958], [3.794, 1.267, 9.913], [5.828, 2.505, 12.799], [8.352, 6.4, 7.59], [6.032, 5.204, 6.474], [10.206, 9.215, 8.732], [9.289, 3.266, 22.329], [1.784, 10.127, 21.71], [2.098, 1.713, 20.211], [5.18, 7.479, 18.521], [7.079, 9.359, 17.193], [8.47, 4.661, 16.634], [3.226, 8.527, 22.159], [6.47, 5.137, 18.198], [7.669, 4.228, 20.368], [10.207, 8.749, 17.071], [9.868, 8.611, 23.974], [5.858, 3.452, 21.218], [1.814, 1.532, 23.635], [2.995, 1.491, 21.972], [5.564, 0.236, 16.619], [4.815, 5.486, 20.959], [5.86, 3.556, 17.129], [4.043, 3.309, 22.125], [8.601, 1.348, 22.124], [0.665, 10.357, 19.948], [0.263, 8.416, 19.311], [6.725, 4.683, 22.87], [5.862, 10.369, 21.18], [4.33, 1.917, 16.9], [9.68, 6.961, 22.088], [7.127, 7.674, 23.9], [5.851, 6.547, 22.949], [1.603, 8.573, 16.793], [9.794, 10.102, 21.834], [1.419, 3.483, 21.836], [1.895, 8.579, 23.789], [6.708, 2.091, 22.304], [6.977, 1.824, 17.475], [0.54, 6.853, 23.549], [1.638, 6.743, 21.85], [2.244, 10.415, 18.601], [4.311, 5.473, 18.974], [2.422, 4.899, 20.005], [1.807, 4.958, 23.858], [3.658, 1.528, 18.846], [9.769, 10.456, 18.294], [9.606, 7.206, 15.587], [8.602, 1.51, 18.673], [4.861, 10.274, 18.639], [8.634, 5.171, 22.09], [2.737, 6.677, 18.264], [0.796, 3.367, 19.798], [4.107, 4.641, 16.874], [1.284, 6.736, 19.732], [2.938, 5.104, 22.15], [0.426, 3.315, 23.53], [4.218, 9.341, 16.298], [8.297, 8.47, 22.495], [9.81, 1.35, 23.817], [3.25, 8.722, 18.038], [10.197, 5.205, 20.187], [4.788, 3.43, 19.099], [7.294, 10.264, 22.493], [2.555, 3.494, 16.306], [9.83, 5.141, 23.87], [9.847, 9.933, 15.61], [5.311, 8.319, 21.712], [7.396, 6.809, 21.517], [2.846, 8.219, 20.18], [3.856, 6.694, 23.21], [4.222, 10.451, 22.397], [8.277, 2.355, 13.898], [7.512, 1.038, 20.181], [8.561, 5.063, 18.747], [4.721, 1.495, 20.564], [9.588, 3.292, 18.491], [0.602, 10.2, 23.423], [8.259, 7.198, 18.328], [8.535, 2.641, 9.534], [7.189, 9.053, 20.023], [6.243, 3.455, 15.188], [2.49, 9.439, 14.768], [9.341, 4.83, 14.166], [7.804, 4.002, 12.002], [0.84, 9.721, 12.889], [6.833, 8.217, 18.545], [9.912, 5.468, 15.947], [9.701, 8.419, 13.658], [9.658, 0.688, 12.726], [3.652, 1.424, 13.369], [1.062, 4.731, 15.72], [10.101, 1.641, 20.31], [10.399, 5.963, 17.71], [0.68, 0.974, 15.201]]}, "structure_after_r2SCAN": {"cell_angstrom": [10.5, 10.5, 29.0], "elements": "O O Si Si Si O O O Si O O Si O O Si O Si O Si Si O O O O O Si O Si O O O O Si O Si Si O O Si O O O O Si O O O O O O Si O O Si O O O O O O Si O Si O Si Si O O O Si Si O O O O O O O Hf O O Hf O Hf O Hf Hf O Hf O Hf Hf O O Hf O O O Hf O O O O O O Hf O O Hf O O Hf O O Hf O Hf O Hf O Hf Hf Hf O Hf O Hf O O O Hf O O O O O O O O O Hf O O Hf O Ag O O Ag O O O Mo Mo Ag Ag Ag O O O Ag", "tags": "11100011100110011011101000011110000000100010011110101111001111101011100022111121112122111221121122212221122111211111211112212211121212112211111211111111111111111", "positions_angstrom": [[4.095, 8.957, 9.98], [9.524, 0.776, 10.485], [0.926, 6.429, 10.874], [5.177, 0.056, 6.765], [10.236, 8.836, 7.151], [8.065, 0.122, 8.464], [1.936, 2.074, 14.738], [1.657, 10.276, 10.361], [6.422, 2.052, 14.144], [1.141, 4.42, 7.545], [4.697, 5.555, 5.584], [0.464, 3.591, 10.974], [5.907, 0.617, 14.673], [2.021, 5.082, 5.18], [1.091, 3.98, 5.978], [1.834, 7.683, 11.398], [4.596, 9.048, 11.549], [6.965, 6.523, 6.728], [9.091, 10.047, 9.61], [4.838, 4.788, 9.386], [1.163, 6.408, 9.274], [5.476, 10.496, 8.328], [8.123, 6.755, 9.134], [4.266, 1.364, 6.366], [8.49, 2.088, 6.735], [3.159, 6.142, 5.71], [2.283, 10.496, 5.394], [4.783, -0.046, 9.746], [1.296, 4.968, 11.499], [1.504, 2.441, 10.354], [5.234, 6.182, 10.133], [9.384, 10.019, 6.355], [2.674, 8.983, 5.908], [4.204, 9.258, 6.486], [2.622, 1.268, 6.378], [8.585, 3.684, 6.392], [8.774, 4.814, 7.572], [2.877, 6.382, 7.297], [2.159, 1.15, 9.616], [6.706, 0.15, 6.159], [2.934, 7.616, 5.026], [1.292, 8.655, 6.74], [10.199, 3.008, 12.357], [8.154, 0.487, 6.886], [1.854, 2.555, 5.8], [8.368, 8.919, 10.557], [3.231, 4.678, 9.216], [1.533, 2.648, 17.958], [5.479, 3.601, 10.33], [9.471, 7.399, 6.958], [6.05, 3.689, 11.85], [7.084, 4.106, 5.801], [7.377, 6.756, 11.639], [8.796, 3.453, 13.044], [5.636, 10.284, 11.174], [5.09, 7.729, 12.29], [10.009, 3.853, 5.545], [5.543, 4.683, 7.948], [3.298, 9.616, 12.353], [9.898, 6.874, 11.223], [8.474, 7.307, 10.593], [5.499, 5.09, 12.485], [1.791, 9.3, 11.658], [2.164, 1.002, 7.938], [5.801, 6.434, 11.634], [2.068, 5.464, 8.361], [9.92, 4.118, 9.94], [3.767, 1.195, 9.928], [5.632, 2.384, 12.714], [8.352, 6.4, 7.59], [6.032, 5.204, 6.474], [10.206, 9.215, 8.732], [8.866, 2.986, 22.209], [1.36, 9.846, 21.59], [1.679, 1.444, 20.086], [4.786, 7.217, 18.388], [6.68, 9.1, 17.065], [8.133, 4.47, 16.542], [2.802, 8.247, 22.038], [6.093, 4.862, 18.101], [7.258, 3.941, 20.252], [9.828, 8.507, 16.981], [9.444, 8.33, 23.853], [5.445, 3.175, 21.113], [1.39, 1.252, 23.515], [2.571, 1.21, 21.852], [5.186, -0.003, 16.488], [4.4, 5.22, 20.849], [5.477, 3.302, 17.03], [3.62, 3.028, 22.005], [8.177, 1.067, 22.004], [0.264, 10.102, 19.832], [-0.135, 8.168, 19.185], [6.301, 4.402, 22.749], [5.438, 10.085, 21.068], [3.946, 1.672, 16.776], [9.256, 6.68, 21.968], [6.703, 7.393, 23.78], [5.428, 6.266, 22.828], [1.213, 8.302, 16.704], [9.371, 9.821, 21.714], [0.995, 3.202, 21.715], [1.471, 8.298, 23.669], [6.281, 1.805, 22.184], [6.576, 1.556, 17.383], [0.117, 6.573, 23.428], [1.214, 6.462, 21.73], [1.852, 10.147, 18.484], [3.908, 5.209, 18.867], [2.007, 4.635, 19.88], [1.383, 4.677, 23.738], [3.25, 1.263, 18.722], [9.359, 10.208, 18.181], [9.251, 7.016, 15.514], [8.195, 1.251, 18.576], [4.463, 10.03, 18.483], [8.21, 4.89, 21.97], [2.352, 6.414, 18.144], [0.387, 3.1, 19.685], [3.745, 4.398, 16.776], [0.863, 6.462, 19.59], [2.514, 4.823, 22.029], [0.002, 3.035, 23.409], [3.848, 9.095, 16.159], [7.873, 8.19, 22.375], [9.386, 1.07, 23.697], [2.86, 8.458, 17.917], [9.777, 4.928, 20.098], [4.391, 3.159, 18.999], [6.87, 9.983, 22.373], [2.181, 3.276, 16.217], [9.407, 4.86, 23.75], [9.512, 9.728, 15.52], [4.887, 8.038, 21.591], [6.969, 6.538, 21.384], [2.434, 7.951, 20.052], [3.432, 6.413, 23.09], [3.798, 10.171, 22.276], [8.057, 2.168, 13.827], [7.093, 0.757, 20.068], [8.172, 4.802, 18.656], [4.286, 1.199, 20.443], [9.18, 3.031, 18.382], [0.178, 9.92, 23.303], [7.858, 6.931, 18.232], [8.435, 2.608, 9.524], [6.765, 8.782, 19.895], [5.991, 3.245, 15.12], [2.136, 9.187, 14.694], [9.061, 4.648, 14.1], [7.677, 3.796, 11.892], [0.783, 9.607, 12.855], [6.438, 7.954, 18.41], [9.571, 5.28, 15.876], [9.56, 8.3, 13.604], [9.434, 0.485, 12.686], [3.437, 1.211, 13.466], [0.727, 4.555, 15.675], [9.686, 1.374, 20.199], [10.046, 5.76, 17.672], [0.348, 0.771, 15.15]]}, "run_times": ["melt and quench of 2 cells with the learned potential PET-MAD, 64 runs (161 atoms): 1,907 to 6,423 s each on 4 vCPUs (AMD EPYC, Intel Xeon).", "r²SCAN relaxation, 124 runs (161 atoms): 119 to 1,151 s each on 16 vCPUs (AMD EPYC, Intel Xeon).", "HSE06 single point, 4 runs (161 atoms): 482 to 932 s each on 16 vCPUs (AMD EPYC, Intel Xeon)."]}